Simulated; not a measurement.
{"formula": "MnSnO4", "space_group": "I-4m2", "property": "lattice thermal conductivity", "of": {"temperature_K": 600}, "method": {"name": "the phonons' Boltzmann equation with three-phonon, four-phonon and isotope scattering but none by electrons or spins, and wave-like tunnelling between branches, on forces from r²SCAN+U", "program": "The DFT code, phono3py 4.13 and FourPhonon 1.3, with our own scripts for the force constants", "known_error": "In our test of r²SCAN near 300 K on 7 crystals with such strongly damped phonons, it was typically a factor of 1.4 from the measured value, and mostly too low. None of those was a metal or a magnet, or held hydrogen."}, "notes": ["The crystal is taken as perfectly ordered, and any mixing of its elements on one kind of site, as in a solid solution, would usually lower the conductivity, and greatly if their masses differ widely.", "The conductivity is a mean over directions, for the perfect lattice as it is at 0 K, whether or not that survives to this temperature.", "The force constants were fitted to the forces in 156 randomly displaced supercells, without the long-range forces of Born charges, which need a gap.", "The forces are those of the ferromagnetic state that was calculated, at 0 K. Heat that the spins carry is left out, and so is their scattering of phonons. That scattering would lower the lattice's part, above all where the spins are disordered.", "The strongest bonds set the cubic forces' share, which says little of a loosely held atom.", "The carriers' medians are weighted by the heat that each mode carries, and that of the free path needn't be the product of the other two. These medians follow whichever modes still carry the heat, so more scattering can raise them.", "Branches are counted from the lowest at each wavevector.", "The phonons' mesh has 2,250 wavevectors, and a listed mode's share of the heat is that of all its equivalent wavevectors together. The modes nearest Γ also stand for the longer waves that the mesh misses, so their shares, and those of the lowest frequencies, depend on the mesh. The four-phonon rates are sampled at random, so the lifetime and share of a mode that is scattered mostly that way can be far off.", "Tunnelling between branches is in the conductivity, and is left out of the shares of the heat and of the medians.", "An element's sites are numbered in the order in which the structure lists them.", "The heat capacity and the diffusivity too are the vibrations' alone.", "The supercells' electrons are smeared by 0.2 eV, which weakens any anomaly that comes from the Fermi surface.", "Wavevectors q are in the reciprocal axes of the conventional cell.", "The values leave out spin–orbit coupling.", "The remaining notes are on the crystal's structure and ground state.", "r²SCAN+U can choose the wrong magnetic order, or give one to a crystal that really has none."], "caution": "Some of these results are doubtful; see the notes after them.", "structure": {"cell": {"a": 3.843, "c": 9.793}, "sites": [["Mn", "2a", 0, 0, 0], ["Sn", "2c", 0, 0.5, 0.25], ["O", "4e", 0, 0, 0.1922], ["O", "4f", 0, 0.5, 0.0362]], "relaxed_in": "r²SCAN+U (U = 1.7 eV on Mn)", "starting_structure": "a calculated one from the Alexandria database"}, "values": {"conductivity_W_per_m_K": 6.4, "conductivity_by_axis_W_per_m_K": {"a": 7.1, "b": 7.1, "c": 4.8}, "isotopically_pure_conductivity_W_per_m_K": 6.4, "conductivity_in_100_nm_grains_W_per_m_K": 5.1, "conductivity_by_axis_within_one_100_nm_grain_W_per_m_K": {"a": 5.9, "b": 5.9, "c": 3.3}, "frequency_below_which_heat_is_carried_in_100_nm_grains_cm-1": {"50%": 100, "90%": 274}, "percent_of_heat_by_the_lowest_three_branches_in_100_nm_grains": 71, "lattice_thermal_diffusivity_mm2_per_s": 2.0, "isochoric_heat_capacity_MJ_per_m3_K": 3.15, "heat_carriers": {"median_free_path_nm": 16, "median_speed_km_per_s": 3.3, "median_lifetime_ps": 3.9, "percent_of_heat_capacity_that_carries_half_the_heat": 1.8}, "frequency_below_which_heat_is_carried_cm-1": {"50%": 90, "90%": 256}, "percent_of_heat_by_frequency_cm-1": {"0 to 50": 23, "50 to 100": 37, "100 to 150": 16, "150 to 200": 6, "200 to 250": 7, "250 to 300": 5, "300 to 350": 2, "over 350": 4}, "percent_of_heat_by_branch": {"1": 31, "2": 26, "3": 21, "4": 4, "5": 4, "6": 3, "7 to 18": 12}, "modes_that_carry_the_most_heat": [{"branch": 3, "at": "q = (0, 0, 1/5)", "equivalent_wavevectors": 2, "frequency_cm-1": 45, "speed_km_per_s": 6.6, "lifetime_ps": 52, "percent_of_heat": 4.2}, {"branch": 3, "at": "q = (1/15, 0, 1/5)", "equivalent_wavevectors": 8, "frequency_cm-1": 59, "speed_km_per_s": 6.7, "lifetime_ps": 10, "percent_of_heat": 2.6}, {"branch": 2, "at": "q = (1/15, 0, 0)", "equivalent_wavevectors": 4, "frequency_cm-1": 17, "speed_km_per_s": 2.9, "lifetime_ps": 110, "percent_of_heat": 2.6}, {"branch": 1, "at": "q = (1/15, 0, 0)", "equivalent_wavevectors": 4, "frequency_cm-1": 16, "speed_km_per_s": 3.0, "lifetime_ps": 66, "percent_of_heat": 1.8}, {"branch": 1, "at": "q = (1/15, 0, 1/5)", "equivalent_wavevectors": 8, "frequency_cm-1": 26, "speed_km_per_s": 2.9, "lifetime_ps": 34, "percent_of_heat": 1.6}, {"branch": 3, "at": "q = (1/15, 1/15, 1/5)", "equivalent_wavevectors": 8, "frequency_cm-1": 68, "speed_km_per_s": 6.3, "lifetime_ps": 7.0, "percent_of_heat": 1.4}, {"branch": 1, "at": "q = (1/15, 1/15, 1/5)", "equivalent_wavevectors": 8, "frequency_cm-1": 36, "speed_km_per_s": 3.4, "lifetime_ps": 23, "percent_of_heat": 1.3}, {"branch": 3, "at": "q = (1/15, 0, 0)", "equivalent_wavevectors": 4, "frequency_cm-1": 44, "speed_km_per_s": 7.5, "lifetime_ps": 7.7, "percent_of_heat": 1.3}], "heat_capacity_weighted_anharmonic_linewidth_percent_of_frequency": 4.8, "cubic_forces_at_classical_thermal_displacements_percent_of_harmonic": 19, "four_phonon_percent_of_heat_carrying_phonons_scattering": 15, "tunnelling_percent_of_conductivity": 7}, "ground_state": {"method": "r²SCAN+U", "program": "dft", "energy_above_hull_meV_per_atom": 147, "magnetic_order": "ferromagnetic", "kind_of_order_is_decided_in_this_method": false}, "notes_on_the_results": {"notes": ["In r²SCAN+U the crystal has no gap, or one of under 0.1 eV. Heat that electrons carry, which is most of a good metal's, is left out, and so is their scattering of phonons. In our test, InAs, InSb and black phosphorus, whose calculated gaps are under 0.1 eV, came within 13% of their measured conductivities. Cu, TiC and θ-TaN came within 15% of the lattice's part in published calculations that have that scattering, but W was 4 times as high. Al was about 2 to 3.5 times as high as published even without it. TiN, HfN, TaC and NbC, which were checked for their high values, were 4 to 9 times as high as published lattice parts.", "The conductivity would be 19% higher without four-phonon scattering, and 1% lower in the relaxation-time approximation.", "Our own correction for the longest sound waves, which phono3py's mesh samples poorly, gives 8% of the conductivity.", "The grains' walls are taken to scatter every phonon. The conductivity in grains includes 0.47 W/(m K) of tunnelling, which was calculated again with the walls' scattering added to the modes' widths. The values by axis within one grain include tunnelling.", "Tunnelling isn't calculated again for the mean values without four-phonon scattering and with one isotope of each element, but is held at 0.47 W/(m K).", "By the fitted force constants, the lowest optical mode at Γ is 152 cm⁻¹, moving the atoms mostly perpendicular to c, with 55% of its kinetic energy on Mn, 25% on Sn and 20% on O (16% on O1); and the lowest mode of the waves that double the cell, at the zone-boundary point q = (0, 0, 1), is 67 cm⁻¹, moving the atoms mostly perpendicular to c, with 65% of its kinetic energy on Sn, 24% on O (13% on O2 and 11% on O1) and 10% on Mn. A mode can be low because its atoms are heavy, so these shares needn't show which atom is held most loosely.", "At 600 K its phonons are strongly damped. Heat then also shifts their frequencies, which is left out, and can change the value by a third or more.", "A separate calculation of its harmonic spectrum, by frozen waves, found no imaginary mode at its own wavevectors.", "The remaining notes are on the crystal's structure and ground state.", "The crystal lies 147 meV per atom above another structure of this formula, one from our own calculations in space group Pbcn.", "The magnetic order is undecided, since the lowest states are too close to rank with confidence.", "The crystal comes out as a metal with its U, which suits insulators: a U favours moments, and an order of charges or orbitals that would open a gap can be missed."]}, "run_times": {"this_property": ["Drawing of randomly displaced supercells: 1 s on 4 vCPUs (AMD EPYC).", "r²SCAN+U single point, 160 runs (spin-polarised): from 12 s (18 atoms, 75 k-points) to 4.0 min (30 atoms, 108 k-points) on 16 vCPUs, summing to 2.0 h.", "phono3py and FourPhonon, phonon Boltzmann transport with three-phonon scattering and randomly sampled four-phonon processes, after a fit of force constants to given forces (6 atoms, 2,250 three-phonon q-points): 3.3 min on 16 vCPUs (AMD EPYC).", "Together these used 33 vCPU-hours."]}}